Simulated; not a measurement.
{"formula": "Hf4NiGa", "space_group": "I422", "property": "electric field gradients and quadrupole couplings", "method": {"name": "r²SCAN", "program": "our DFT code", "known_error": "In our tests on 74 crystals, 83 quadrupole couplings of various elements lay typically 10% from the measured ones, and within 25% four times in five, though small ones can be far off."}, "notes": ["The gradients are for atoms at rest. Vzz is the tensor's principal value of largest size. A coupling is the size of eQVzz/h, for the isotope's tabulated quadrupole moment Q (Stone, IAEA, INDC(NDS)-0833, 2021).", "Spin–orbit coupling is left out, which can move the gradients at and beside Hf. In our tests it moved some heavy elements' by next to nothing, and Bi's in Bi₂Se₃ by over half.", "The gradient at Ni is less sure than the known error says. In our repeats of gradients over 0.3 × 10²¹ V/m² that passed our other checks, our DFT code's and VASP's sizes differed by over a quarter at 17 of 48 sites of Ni and 12 of 44 of Ir, against 4% of all others."], "caution": "Some of these results are doubtful; see the notes after them.", "values": {"sites": {"Hf": {"Vzz_1e21_V_per_m2": -11.9, "asymmetry": 0.95, "isotope": "177Hf", "quadrupole_coupling_size_MHz": 974, "highest_NQR_line_MHz": 188}, "Ni": {"Vzz_1e21_V_per_m2": 0.55, "asymmetry": 0.0, "isotope": "61Ni", "quadrupole_coupling_size_MHz": 2.17, "highest_NQR_line_MHz": 1.08}, "Ga": {"Vzz_1e21_V_per_m2": 7.11, "asymmetry": 0.0, "Vzz_axis": "along c (towards a neighbouring Ni)", "isotope": "69Ga", "quadrupole_coupling_size_MHz": 29.4, "highest_NQR_line_MHz": 14.7}}}, "structure": {"cell": {"a": 6.582, "c": 5.169}, "sites": [["Hf", "8j", 0.1579, 0.6579, 0.25], ["Ni", "2a", 0, 0, 0], ["Ga", "2b", 0, 0, 0.5]], "relaxed_in": "r²SCAN", "starting_structure": "a calculated one from the Open Quantum Materials Database"}, "ground_state": {"method": "r²SCAN", "program": "our DFT code", "energy_above_hull_meV_per_atom": 54, "magnetic_order": "none"}, "notes_on_the_results": {"notes": ["By Löwdin's projections, Ga's p orbital along the axis of Vzz holds 0.88 electrons, and the two across it 0.98 each on average. These counts move charge from anions to cations, so they compare only between sites with like neighbours, and to about 0.03 electron. In our tests an imbalance of under 0.2 electron followed the gradient poorly.", "At Hf and Ni, a coarser mesh of k-points may change the gradient by up to a quarter, or by 0.04 × 10²¹ V/m² where it is small.", "Where the asymmetry is near 1, Vzz's sign and axis say little.", "The remaining notes are on the crystal's structure and ground state.", "Another structure of this formula, one from Alexandria in space group P4/mcc, lies 28 meV per atom below the crystal."]}, "run_times": {"this_property": ["Our DFT code, r²SCAN single point with electric field gradients (6 atoms, 16×16×16 k-mesh): 52 s on 16 vCPUs (Intel Xeon).", "Our DFT code, r²SCAN single point with electric field gradients (6 atoms, 12×12×12 k-mesh): 2.5 min on 4 vCPUs (Intel Xeon).", "Our DFT code, r²SCAN single point (6 atoms, 768 k-points): 59 s on 4 vCPUs (Intel Xeon).", "Together these used 28 vCPU-minutes."]}}